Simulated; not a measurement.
{"formula": "Bi2O2Se", "space_group": "C2/c", "property": "point defect", "of": {"defect": "F on O's site"}, "method": {"name": "HSE06 supercell at one k-point, with the atoms held where r²SCAN+rVV10 left them after a search in PBEsol, and corrected for its size", "program": "VASP 6.6.1, with our DFT code for the band gap and the permittivities, and pydefect 0.10.1 for the correction"}, "notes": ["Charges from +1 to −1 were calculated, in a supercell of 50 atoms whose images lie 9.7 Å apart. There, at one mean-value k-point, away from Γ, VASP relaxed ten defect structures with PBEsol, and then, with r²SCAN+rVV10, the best at each charge that the defect held. A relaxation stops, often at its first step in the second functional, once it is predicted to gain under 4 meV more in the first or 8 meV in the second, and that gain is counted. One that runs out of steps may have up to 50 meV left. The size correction (after Kumagai and Oba) uses a static permittivity of 26 to 99 by axis.", "Only the nearest neighbours are listed, so longer bonds may be left out.", "A shallow level's depth isn't the hybrid's own, since the model takes its mass and permittivity from the study in r²SCAN.", "The remaining notes are on the crystal's structure and ground state.", "Without spin–orbit coupling, the gap in r²SCAN+rVV10 of a compound of Pb, Bi or Po can be far wider than the real one, as it is in PbTe and Bi₂Te₃.", "With spin–orbit coupling a gap in r²SCAN+rVV10 is usually too narrow, so it needn't be nearer the real one than the gap without."], "caution": "Some of these results are doubtful; see the notes after them.", "values": {"host_band_gap_eV": 1.61, "stable_charges": [1, 0], "transition_levels": [{"charges": "+1/0", "above_valence_band_eV": 1.61, "below_conduction_band_eV": 0.0, "kind": "shallow donor"}]}, "structure": {"cell": {"a": 9.985, "b": 6.789, "c": 6.963, "beta": 123.51}, "sites": [["Bi", "8f", 0.1355, 0.1845, 0.1679], ["O", "8f", 0.1146, 0.0965, 0.4808], ["Se", "4e", 0, 0.576, 0.25]], "relaxed_in": "r²SCAN+rVV10", "starting_structure": "a calculated one from the Alexandria database"}, "ground_state": {"method": "r²SCAN+rVV10", "program": "our DFT code", "energy_above_hull_meV_per_atom": 127, "magnetic_order": "none"}, "repeats": [{"of": "the study of a defect in HSE06", "report": ["Our DFT code repeated one HSE06 run for each charge that counts, on the structure that was picked from VASP's runs, with its own PAW files. Counting from the valence-band top, it has (+1/0) shallow, under 0.01 eV from the conduction-band bottom by a hydrogen-like model (shallow, under 0.01 eV from the conduction-band bottom by a hydrogen-like model). VASP's values are in brackets. Any hydrogen-like estimate comes from our DFT code's own mass. The gap, the step from the supercell's k-point to the true valence-band top and the permittivity weren't repeated. Our DFT code's orbitals weren't examined, so VASP's runs decide which states count. A shallow level is a hydrogen-like estimate, and the search for a deeper state wasn't repeated.", "VASP finds no acceptor level, and the states that our DFT code repeated give none.", "The repeat doesn't remove any doubt that the notes give."], "run_times": {"this_calculation": ["Our DFT code, HSE06 single point, 2 runs (50 atoms, 1 k-point): 62 s (charged cell) and 82 s on 16 vCPUs.", "pydefect, finite-size charge corrections: 3 s on 4 vCPUs (AMD EPYC).", "Our DFT code, r²SCAN+rVV10 single point with band energies (10 atoms, 100 k-points, bands at 26 k-points): 17 s on 4 vCPUs (Intel Xeon).", "Together these used 40 vCPU-minutes."]}}], "notes_on_the_results": {"notes": ["VASP then ran HSE06 on two of the defect's structures and on the perfect cell, with the atoms held. Those are the states that were stable in r²SCAN or might become so, and the hybrid hasn't tested any other charge. The valence-band top is the perfect cell's highest level, moved by r²SCAN's step from its k-point to the true top, and the gap of 1.6 eV is HSE06's by our DFT code. These values leave out spin–orbit coupling, which narrows the ground state's gap by 0.18 eV.", "As the Fermi level rises through the gap, the defect's charge goes from +1 to 0. (+1/0) is shallow: no deeper state of its electron was found, and a hydrogen-like model with a calculated band mass of 0.31 free-electron masses binds it by under 0.01 eV. No negative state was found to be stable in the gap.", "Counting from the valence-band top, the study from r²SCAN+rVV10's energies, in the same gap, has (+1/0) shallow, under 0.01 eV from the conduction-band bottom by a hydrogen-like model.", "At a charge of +1, it has 4 Bi at 2.38 to 2.78 Å and 2 O at 2.72 to 2.79 Å, where O had 4 Bi at 2.19 to 2.77 Å and 2 O at 2.73 to 2.77 Å.", "In HSE06 some of the charge is in a band at a charge of 0, so that state is left out.", "At a charge of −1 the extra electrons spread widely from each of the search's usual starting structures that settled in PBEsol, whose conduction band lies too low. So four distorted starting structures were relaxed again at a k-point where that band lies 0.50 eV higher. None gave a settled structure with those electrons localised in the gap. A DX centre isn't ruled out.", "These further numbers aren't settled. A state at a charge of 0 isn't counted, since some of the charge is in a band. If it is counted, then by HSE06's own states, at +1 and 0, (+1/0) lies 0.16 eV inside the conduction band. The energy of so spread an electron depends on the cell. At its one k-point, the perfect crystal's lowest empty level lies 0.30 eV above the conduction-band bottom, and the electron gains up to 0.13 eV by exchange with itself.", "The remaining notes are on the crystal's structure and ground state.", "The crystal lies 127 meV per atom above another structure of this formula, one from the Materials Project in space group I4/mmm."], "on_the_method": {"known_error": "Twenty donors' levels were 0.13 eV from measured ones on average, but the eight deeper than 0.1 eV were 0.3 off and the worst 1.2."}}, "run_times": {"this_property": ["Our DFT code, r²SCAN single point, 2 runs (10 atoms): 6 s (48 k-points) and 16 s (6×6×6 k-mesh) on 4 vCPUs (AMD EPYC).", "Our DFT code, r²SCAN single point with band energies, 3 runs (10 atoms, 48 k-points): from 7 s (bands at 48 k-points) to 12 s (bands at 98 k-points) on 4 vCPUs (AMD EPYC), summing to 26 s.", "Our DFT code, HSE06 single point with band energies (10 atoms, 80 k-points, bands at 8 k-points): 2.4 min on 16 vCPUs (AMD EPYC).", "Our DFT code, r²SCAN single point with band energies (10 atoms, 100 k-points, bands at 4 k-points): 19 s on 4 vCPUs (AMD EPYC).", "Our DFT code, r²SCAN DFPT Γ-point phonons, permittivity and Born charges with their ground state (10 atoms, 80 k-points, further k-points of its own for the field's response): 72 s on 16 vCPUs (AMD EPYC).", "pydefect, finite-size charge corrections, 10 runs: 1 to 3 s each on 4 vCPUs (AMD EPYC), summing to 20 s.", "Its runs, timed or not, include those on the perfect crystal, and the semilocal search for the defect's structures."]}}